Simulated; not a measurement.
{"formula": "Li3SmSb2", "space_group": "P-3m1", "property": "point defect", "of": {"defect": "Li vacancy", "site": ["Li", "1a", 0, 0, 0]}, "method": {"name": "HSE06 supercell at one k-point, with the atoms held where r²SCAN left them after a search in PBEsol, and corrected for its size", "program": "VASP 6.6.1, with our DFT code for the band gap and the permittivities, and pydefect 0.10.1 for the correction", "known_error": "This sort of defect wasn't checked systematically, but donors' levels deeper than 0.1 eV were 0.3 eV from measured ones on average, and anion vacancies' 0.5 eV; those tests had no host whose gap r²SCAN closes."}, "notes": ["The remaining notes are on the crystal's structure and ground state.", "Sm is calculated as trivalent, with its 4f electrons held in the core, so their moment and levels are left out. Its PAW file is pslibrary's, regenerated with an added f projector that was set by agreement with VASP.", "The ground state's values with spin–orbit coupling are our DFT code's without it, plus the changes that VASP finds in r²SCAN, since our DFT code can't add it with our PAW files that hold 4f electrons in the core."], "caution": "Some of these results are doubtful; see the notes after them.", "structure": {"cell": {"a": 4.567, "c": 7.279}, "sites": [["Li", "1a", 0, 0, 0], ["Li", "2d", "1/3", "2/3", 0.1463], ["Sm", "1b", 0, 0, 0.5], ["Sb", "2d", "1/3", "2/3", 0.7526]], "relaxed_in": "r²SCAN", "starting_structure": "a calculated one from the Materials Project"}, "values": {"stable_charges": [0, -1], "transition_levels": [{"charges": "0/-1", "above_valence_band_eV": 0.0, "below_conduction_band_eV": 0.07, "kind": "shallow acceptor"}]}, "ground_state": {"method": "r²SCAN", "program": "our DFT code", "energy_above_hull_meV_per_atom": 0, "magnetic_order_without_4f_moments": "none"}, "notes_on_the_results": {"notes": ["Charges from +1 to −1 were calculated, in a supercell of 54 atoms whose images lie 10.7 Å apart. There, at one mean-value k-point, away from Γ, VASP relaxed nine defect structures with PBEsol, and then, with r²SCAN, the best at each charge that the defect held. A relaxation stops, often at its first step in the second functional, once it is predicted to gain under 4 meV more in the first or 8 meV in the second, and that gain is counted. One that runs out of steps may have up to 50 meV left. The size correction (after Kumagai and Oba) uses a static permittivity of 26 to 29 by axis, from our DFT code's perturbation theory with r²SCAN. That functional gives this crystal next to no gap, so the permittivity is a rough one, from a coarse k-mesh that avoids the points of high symmetry, and with the response to a field in HSE06. Of two sites it is on the one that is lowest at a charge of −1, by 0.15 eV in PBEsol. Its other charges were started only there, and on another site its levels may differ.", "VASP then ran HSE06 on two of the defect's structures and on the perfect cell, with the atoms held. Those are the states that were stable in r²SCAN or might become so, and the hybrid hasn't tested any other charge. The valence-band top is the perfect cell's highest level, moved by r²SCAN's step from its k-point to the true top, and the gap of 0.1 eV is HSE06's by our DFT code. Spin–orbit coupling is left out, and may narrow that gap by up to a few tenths of an eV. The 4f electrons of Sm are held in the core, so any band edge, level or trapping that they would bring is left out.", "As the Fermi level rises through the gap, the defect's charge goes from 0 to −1. (0/−1) is shallow: no deeper state of its hole was found, and a hydrogen-like model with a calculated band mass of 0.23 free-electron masses binds it by under 0.01 eV. No positive state was found to be stable in the gap.", "Counting from the valence-band top, the study from r²SCAN's energies, in the same gap, has (0/−1) shallow, under 0.01 eV from the valence-band top by a hydrogen-like model.", "At a charge of −1, its 6 nearest Li (at first 2.84 Å away) move about 0.15 Å inwards, and its 6 nearest Sb (at first 3.19 Å away) move about 0.05 Å outwards.", "In HSE06 some of the charge is in a band at a charge of 0, so that state is left out.", "These further numbers aren't settled. A state at a charge of 0 isn't counted, since some of the charge is in a band. If it is counted, then by HSE06's own states, at 0 and −1, (0/−1) lies 0.14 eV inside the valence band. The energy of so spread a hole depends on the cell. At its one k-point, the perfect crystal's highest filled level lies 0.35 eV below the valence-band top, and the hole gains up to 0.11 eV by exchange with itself.", "With so narrow a gap in r²SCAN the bands are far from parabolic, so the band mass is rough, and so is a shallow level's depth.", "A shallow level's depth isn't the hybrid's own, since the model takes its mass and permittivity from the study in r²SCAN. The level (0/−1) lies so near the conduction-band bottom that the charge −1 may not be stable.", "In r²SCAN the crystal's bands meet or nearly do, so its step to the valence-band top is rough.", "The remaining notes are on the crystal's structure and ground state.", "The ground state's bands, in r²SCAN, touch or overlap only slightly, and that functional can close a real gap."]}, "run_times": {"this_property": ["Our DFT code, r²SCAN single point, 2 runs (6 atoms): 6 s (100 k-points) and 9 s (320 k-points) on 4 vCPUs (Intel Xeon).", "Our DFT code, HSE06 single point (6 atoms, 144 k-points): 17 s on 16 vCPUs (AMD EPYC).", "Our DFT code, r²SCAN single point with band energies (6 atoms, 196 k-points, bands at 4 k-points): 7 s on 4 vCPUs (Intel Xeon).", "Our DFT code, r²SCAN DFPT permittivity and Born charges with their ground state, stopped by an error (6 atoms, 75 k-points): 41 s on 16 vCPUs (Intel Xeon).", "Our DFT code, HSE06 DFPT permittivity and Born charges with their ground state (6 atoms, 75 k-points): 8.2 min on 16 vCPUs (AMD EPYC).", "Our DFT code, r²SCAN DFPT Γ-point phonons with their ground state (6 atoms, 75 k-points): 5.8 min on 4 vCPUs (Intel Xeon).", "pydefect, finite-size charge corrections, 9 runs: 2 to 3 s each on 4 vCPUs, summing to 23 s.", "Its runs, timed or not, include those on the perfect crystal, and the semilocal search for the defect's structures."]}}